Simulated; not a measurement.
{"film": "organosilicate glass (SiCOH) with two methyl groups to three Si", "guest": "Re", "charge": "0", "method": "Plane-wave PAW DFT in our DFT code, at Γ, in fixed periodic cells with one added atom of the guest. Many starts were proposed by a learned potential, and r²SCAN found every structure here, with a cutoff of 330 eV, coarse grids and a held total spin. Energies are single points at those structures, with a free spin and the program's search for lower electronic states, in r²SCAN, r²SCAN+rVV10 and PBEsol at 570 eV, and in HSE06 and DD-PBE0 at 510 eV. (The cutoffs are smooth, and the program's warnings quote their upper ends, 10% higher.) Another method may prefer another site, spin or path than r²SCAN's. DD-PBE0 is PBE0 with 1/ε∞ of exact exchange, here 0.48. A full shell with a wide gap was tested for a magnetic state only in r²SCAN. There is no spin–orbit coupling, and no thermal or zero-point term. A cell's highest filled and lowest empty Kohn–Sham levels are given where they lie at the guest, shifted for its images, which can put them outside the gap.", "cells": "The film is modelled by 5 periodic cells, with no surface, which were chosen from 12 for a low energy and a wide gap. Each was built from chosen groups, with no dangling bond, by Wooten, Winer and Weaire's bond switching on our own rough springs, at a chosen 1.45 g/cm³, so its chemistry is assumed, and a deposited film has more defects. The learned potential PET-MAD-S 1.6 then relaxed each, with or without a brief anneal, and kept whichever of 50 or more local disturbances lowered it, and r²SCAN+rVV10 relaxed it to zero stress. This record uses 4 of them.", "check_against_measurements": "This film and charge haven't been checked. In the method's main check, which it missed, singly charged ions' barriers in SiO₂ and As₂Se₃ were about a quarter too low. Six looser comparisons were from 56% too low to 31% too high, and four disputed or doubtful measurements were missed by factors of 2 to 9.", "known_errors": "Cells' barriers scatter by a median 21% of their mean. A missed chain leaves a barrier too high, and a missed site too low. Searched twice as hard from another seed, 11 barriers under 2.8 eV moved by a mean of 7% (37% at worst). Higher ones are usually too high: 11 moved by a mean of 12% (39% at worst), mostly downwards. The RPA, at r²SCAN's structures, differed from 113 full shells' barriers by a mean of 4%, and VASP's r²SCAN from 14 barriers by 1%. In cells four times as large, 9 barriers at charge +1 moved by a mean of 1.4%, and 3 other saddles weren't found again. Real films have rarer and deeper traps, and other defects, than a few small cells do.", "film_alone": {"atoms_in_a_cell": {"Si": 27, "C": 18, "O": 45, "H": 54}, "density_g_per_cm3": 1.6, "r²SCAN_permittivity_at_Γ_as_a_median_of_three_cells": {"static": 3.08, "optical": 2.09}, "gap_at_Γ_eV": {"r²SCAN": 6.3, "r²SCAN+rVV10": 6.16, "PBEsol": 5.66, "HSE06": 7.13, "DD-PBE0": 9.95}}, "definitions": "A cell's barrier is the highest top on the lowest chain of hops found that takes the guest from its lowest site to a site at least 10 Å away, and counts from the lowest site. The search, in r²SCAN, pulled the guest from the low sites in many directions, ran elastic bands between some of them, converged the saddles that mattered, and relaxed to both sides of each. The other methods were run only at the first site and r²SCAN's one or two highest tops, so they can miss their own highest. It's that atom's own barrier, with no field and no other defect. The charge is the whole cell's, and the barrier has no correction for its images. The film's strain energy is that of its atoms as they stand, with the guest taken away, over the untouched film. Its lasting change compares the last site with the first, each emptied and relaxed. Two of the film's atoms count as bonded up to 0.33 Å over their covalent radii's sum, unless both are Si, Ge, B or P and they share two or more N, O or C neighbours. A bond is listed as broken or made only if their distance also changes by over 0.5 Å, and a metal's contacts with metals, Si or Ge aren't listed.", "this_charge's_mean_energy_over_the_stablest_at_mid-gap_eV": {"r²SCAN": 0.0, "HSE06": 0.04}, "mean_barrier_eV": {"r²SCAN+rVV10": 4.44, "PBEsol": 4.44, "HSE06": 4.56, "DD-PBE0": 4.53}, "methods_spread_percent_of_r²SCAN's": 3, "methods_agree_on_the_cells'_order": false, "rates": {"about": "log₁₀ of the rate a second of such a move, from each method's mean barrier, with an assumed prefactor of 10¹³ a second, no field, and the film and the charge unchanged. An error of 0.2 eV is 1.5 powers of ten at 400 °C.", "100 °C": {"r²SCAN": -47.4, "r²SCAN+rVV10": -47.0, "PBEsol": -47.0, "HSE06": -48.6, "DD-PBE0": -48.2, "r²SCAN's_slowest_and_fastest_cells": [-57.5, -19.1]}, "400 °C": {"r²SCAN": -20.5, "r²SCAN+rVV10": -20.2, "PBEsol": -20.2, "HSE06": -21.1, "DD-PBE0": -20.9, "r²SCAN's_slowest_and_fastest_cells": [-26.1, -4.8]}}, "by_cell": {"cell 1": {"search": "202 pulls (76 of them drawing together atoms of the film that had lost a bond) and 8 bands met 206 sites and 3 converged saddles, in 14,824 force calls, of which the last 7,661 gained little or nothing.", "barrier_eV": {"r²SCAN+rVV10": 5.1, "PBEsol": 5.41, "HSE06": 5.34}, "r²SCAN": {"lowest_site": {"film's_bonds_changed": {"broken": {"Si–C": 1, "C–H": 2}}, "neighbours_Å": "H 1.64, H 1.67, C 1.84, C 2.14, O 2.42", "guest's_Bader_charge_e": 1.1, "cell's_moment_μB": 1.0, "guest's_Hirshfeld_moment_μB": 0.88, "highest_filled_level": {"over_the_film's_valence_edge_eV": 1.71, "share_on_the_guest": 0.6}, "lowest_empty_level": {"over_the_film's_valence_edge_eV": 3.81, "share_on_the_guest": 0.61}, "film's_strain_energy_eV": 12.12, "atoms_within_3.6_Å_of_the_guest_xyz": "H 1.35 0.61 0.71; H -0.29 -1.64 -0.10; C -1.16 0.56 1.32; C 0.48 1.50 -1.45; O -1.83 0.15 -1.58; Si 1.60 -1.43 1.18; H -2.22 0.69 1.11; H -0.80 0.92 2.29; H 1.38 1.11 -1.96; H 0.70 2.50 -1.10; Si -1.03 1.35 -2.45; O 2.82 -1.51 0.09; O 2.24 -0.84 2.58; H 0.92 3.30 1.01; O 1.25 -2.99 1.54"}, "highest_top": {"distance_from_the_lowest_site_Å": 5.3, "film's_bonds_changed_since_then": {"broken": {"C–H": 1}, "made": {"Si–C": 1, "C–H": 1}}, "neighbours_Å": "H 1.63, H 1.63, O 2.13, O 2.70, C 2.78, C 2.82", "guest's_Bader_charge_e": 1.08, "cell's_moment_μB": 3.0, "guest's_Hirshfeld_moment_μB": 3.02, "highest_filled_level": {"over_the_film's_valence_edge_eV": 2.59, "share_on_the_guest": 0.35}, "lowest_empty_level": {"over_the_film's_valence_edge_eV": 3.95, "share_on_the_guest": 0.23}, "film's_strain_energy_eV": 10.56, "atoms_within_3.6_Å_of_the_guest_xyz": "H -0.23 1.23 1.04; H -0.68 1.18 -0.89; O -0.60 -1.59 1.29; O 1.56 -0.47 2.16; C -1.55 -1.08 -2.03; C 1.37 -0.48 -2.42; Si 0.07 -0.90 2.69; H 0.69 2.88 -0.98; H 0.68 0.07 -3.06; H -2.50 -0.57 -1.82; H 2.24 0.16 -2.22; H -1.09 -0.67 -2.92; H -1.40 1.13 2.89; Si -0.96 -3.18 0.87; H 3.51 -0.16 -0.14"}, "hops": [{"top_eV": 3.67, "top_is": "the highest point of a pull or a band, as no saddle converged", "neighbours_at_the_top_Å": "H 1.62, C 1.94, H 2.03, H 2.20, Si 2.59", "next_site_eV": 0.85, "neighbours_there_Å": "H 1.62, H 1.64, C 2.03, C 2.08, O 2.70", "guest_moves_Å": 3.3, "film's_largest_move_Å": 3.5, "lesser_sites_passed": 1}, {"top_is": "the highest point of a pull or a band, as no saddle converged", "neighbours_at_the_top_Å": "H 1.63, H 1.63, O 2.13, O 2.70, C 2.78, C 2.82", "next_site_eV": 1.02, "neighbours_there_Å": "H 1.62, H 1.64, C 2.04, C 2.06, O 2.66", "guest_moves_Å": 1.6, "film's_largest_move_Å": 4.5}, {"top_eV": 5.13, "top_is": "the highest point of a pull or a band, as no saddle converged", "neighbours_at_the_top_Å": "H 1.61, H 1.61, H 1.65, C 2.05, O 2.25, O 2.56", "next_site_eV": 1.29, "neighbours_there_Å": "H 1.61, H 1.63, C 2.13, C 2.15, O 2.28, O 2.61", "guest_moves_Å": 5.9, "film's_largest_move_Å": 5.9, "lesser_sites_passed": 5}, {"top_eV": 4.19, "top_is": "the highest point of a pull or a band, as no saddle converged", "neighbours_at_the_top_Å": "H 1.63, C 2.10, C 2.32, Si 2.37, O 2.59", "next_site_eV": 1.69, "neighbours_there_Å": "H 1.62, C 2.00, C 2.06, Si 2.42, O 2.58", "guest_moves_Å": 1.2, "film's_largest_move_Å": 2.8, "lesser_sites_passed": 1}, {"top_eV": 4.6, "top_is": "the highest point of a pull or a band, as no saddle converged", "neighbours_at_the_top_Å": "H 1.64, O 2.23, C 2.31, O 2.44, C 2.55", "next_site_eV": 1.63, "neighbours_there_Å": "H 1.64, C 2.08, C 2.10, O 2.35, Si 2.37, O 2.48", "guest_moves_Å": 0.5, "film's_largest_move_Å": 1.0}, {"top_eV": 4.67, "top_is": "the highest point of a pull or a band, as no saddle converged", "neighbours_at_the_top_Å": "H 1.63, C 2.09, O 2.19, Si 2.38, O 2.76", "next_site_eV": 2.91, "neighbours_there_Å": "H 1.63, C 2.05, Si 2.32, O 2.37, O 2.52", "guest_moves_Å": 1.5, "film's_largest_move_Å": 2.9}], "film's_bonds_changed_at_the_end": {"broken": {"Si–C": 1, "C–H": 2}, "made": {"Si–C": 1, "C–H": 3}}, "lasting_change_in_the_film_eV": -0.07}}, "cell 2": {"search": "133 pulls (40 of them drawing together atoms of the film that had lost a bond) and 7 bands met 155 sites and 3 converged saddles, in 9,861 force calls, of which the last 7,672 gained little or nothing.", "barrier_eV": {"r²SCAN+rVV10": 5.16, "PBEsol": 5.02, "HSE06": 5.61, "DD-PBE0": 5.94}, "r²SCAN": {"lowest_site": {"film's_bonds_changed": {"broken": {"C–H": 2}}, "neighbours_Å": "H 1.63, H 1.64, C 2.00, C 2.02", "guest's_Bader_charge_e": 1.2, "cell's_moment_μB": 1.0, "guest's_Hirshfeld_moment_μB": 0.86, "highest_filled_level": {"over_the_film's_valence_edge_eV": 3.21, "share_on_the_guest": 0.62}, "lowest_empty_level": {"over_the_film's_valence_edge_eV": 4.5, "share_on_the_guest": 0.61}, "film's_strain_energy_eV": 9.56, "atoms_within_3.6_Å_of_the_guest_xyz": "H 0.18 -1.58 0.35; H -0.42 0.49 1.51; C 1.83 0.71 -0.38; C -1.57 0.25 -1.25; H 2.42 0.35 0.48; H -2.43 -0.18 -0.72; H -1.77 1.31 -1.41; H 2.26 0.27 -1.29; Si 1.80 2.56 -0.42; Si -1.31 -0.73 -2.80; O 0.33 3.06 -0.90; O 0.29 -0.85 -3.08; H -1.42 -1.88 2.25; H -2.29 -2.27 0.77; H 0.89 -1.07 3.16; H 2.48 -2.55 0.18"}, "highest_top": {"distance_from_the_lowest_site_Å": 2.7, "film's_bonds_changed_since_then": {"broken": {"Si–C": 1, "C–H": 1}}, "neighbours_Å": "H 1.62, H 1.62, H 1.67, C 1.85, C 1.99", "guest's_Bader_charge_e": 1.31, "cell's_moment_μB": 1.0, "guest's_Hirshfeld_moment_μB": 0.61, "highest_filled_level": {"over_the_film's_valence_edge_eV": 3.15, "share_on_the_guest": 0.39}, "film's_strain_energy_eV": 17.09, "atoms_within_3.6_Å_of_the_guest_xyz": "H 1.46 0.39 -0.57; H 1.24 -1.03 0.18; H 0.12 1.67 -0.11; C -0.72 -0.53 -1.62; C -0.45 -0.98 1.67; H -1.44 -0.57 1.94; H -0.24 -0.20 -2.55; H 0.25 -0.81 2.49; H -1.51 -1.26 -1.77; H 1.38 -1.70 -1.67; H 1.79 1.01 2.12; Si -0.46 -2.80 1.40; H -0.96 2.76 1.63; H 2.93 -0.28 1.73; O -1.26 -3.21 0.04"}, "hops": [{"top_is": "the highest point of a pull or a band, as no saddle converged", "neighbours_at_the_top_Å": "H 1.62, H 1.62, H 1.67, C 1.85, C 1.99", "next_site_eV": 2.43, "neighbours_there_Å": "H 1.63, H 1.63, H 1.68, C 1.83, C 2.16", "guest_moves_Å": 2.5, "film's_largest_move_Å": 4.4, "lesser_sites_passed": 3}, {"top_eV": 2.95, "neighbours_at_the_top_Å": "H 1.60, H 1.63, H 1.63, C 1.92, C 2.12", "next_site_eV": 2.35, "neighbours_there_Å": "H 1.60, H 1.62, H 1.64, C 2.02, C 2.10", "guest_moves_Å": 0.7, "film's_largest_move_Å": 2.0}, {"top_eV": 5.05, "top_is": "the highest point of a pull or a band, as no saddle converged", "neighbours_at_the_top_Å": "H 1.59, H 1.61, H 1.62, H 1.97, C 2.15, H 2.40", "next_site_eV": 1.15, "neighbours_there_Å": "H 1.61, H 1.63, H 1.65, H 1.83, C 2.15, O 2.34, O 2.38", "guest_moves_Å": 2.2, "film's_largest_move_Å": 3.1}, {"top_eV": 2.22, "top_is": "the highest point of a pull or a band, as no saddle converged", "neighbours_at_the_top_Å": "H 1.60, H 1.63, H 1.66, H 2.00, C 2.15, H 2.26, O 2.33", "next_site_eV": 1.29, "neighbours_there_Å": "H 1.62, H 1.63, H 1.65, H 1.93, H 2.02, C 2.14, O 2.30", "guest_moves_Å": 1.9, "film's_largest_move_Å": 3.3}, {"top_eV": 3.75, "top_is": "the highest point of a pull or a band, as no saddle converged", "neighbours_at_the_top_Å": "H 1.62, H 1.63, H 1.65, H 1.76, O 2.15, O 2.41", "next_site_eV": 1.38, "neighbours_there_Å": "H 1.60, H 1.62, H 1.64, H 2.05, C 2.07, O 2.35", "guest_moves_Å": 3.2, "film's_largest_move_Å": 3.8, "lesser_sites_passed": 3}, {"top_eV": 4.98, "top_is": "the highest point of a pull or a band, as no saddle converged", "neighbours_at_the_top_Å": "H 1.62, H 1.63, H 1.64, H 1.67, O 2.15, H 2.29, O 2.44", "next_site_eV": 3.75, "neighbours_there_Å": "H 1.59, H 1.61, H 1.63, H 1.66, H 2.06, C 2.20, O 2.21", "guest_moves_Å": 3.0, "film's_largest_move_Å": 4.2}], "film's_bonds_changed_at_the_end": {"broken": {"C–H": 3}, "made": {"C–H": 1, "C–C": 1}}, "lasting_change_in_the_film_eV": 1.56}}, "cell 3": {"search": "145 pulls (46 of them drawing together atoms of the film that had lost a bond) and 1 bands met 163 sites and 7 converged saddles, in 10,846 force calls, of which the last 8,486 gained little or nothing.", "barrier_eV": {"r²SCAN+rVV10": 5.11, "PBEsol": 5.06, "HSE06": 5.1, "DD-PBE0": 4.97}, "r²SCAN": {"lowest_site": {"film's_bonds_changed": {"broken": {"C–H": 3}}, "neighbours_Å": "H 1.63, H 1.64, H 1.66, C 1.86, C 2.15, O 2.35", "guest's_Bader_charge_e": 1.44, "cell's_moment_μB": 1.0, "guest's_Hirshfeld_moment_μB": 0.85, "highest_filled_level": {"over_the_film's_valence_edge_eV": 1.91, "share_on_the_guest": 0.53}, "lowest_empty_level": {"over_the_film's_valence_edge_eV": 3.93, "share_on_the_guest": 0.58}, "film's_strain_energy_eV": 12.97, "atoms_within_3.6_Å_of_the_guest_xyz": "H -1.36 -0.74 0.51; H -0.07 -1.63 0.05; H 1.45 -0.78 -0.17; C -0.46 0.41 -1.75; C -0.68 1.45 1.44; O 1.37 1.80 -0.60; H -1.22 -0.07 -2.36; H -0.79 2.42 0.95; H -1.62 1.22 1.94; Si 0.49 1.93 -2.00; Si 0.71 1.54 2.65; H -1.48 -0.83 2.66; O 1.15 0.00 2.98; H 1.79 -2.58 0.70; H -1.21 -2.56 -1.83; Si 2.49 2.44 0.40; H -3.44 -0.53 0.60; O 2.01 2.22 1.91"}, "highest_top": {"distance_from_the_lowest_site_Å": 8.8, "film's_bonds_changed_since_then": {"made": {"C–C": 1}}, "neighbours_Å": "H 1.63, H 1.63, H 1.68, O 2.13, H 2.24", "guest's_Bader_charge_e": 0.96, "cell's_moment_μB": 1.0, "guest's_Hirshfeld_moment_μB": 1.72, "highest_filled_level": {"over_the_film's_valence_edge_eV": 2.58, "share_on_the_guest": 0.54}, "lowest_empty_level": {"over_the_film's_valence_edge_eV": 4.29, "share_on_the_guest": 0.61}, "film's_strain_energy_eV": 12.43, "atoms_within_3.6_Å_of_the_guest_xyz": "H -1.10 1.17 0.27; H 1.24 0.12 1.06; H -0.01 -1.24 1.13; O -0.15 0.50 -2.07; H 1.39 -1.75 -0.20; C 1.30 -1.92 -1.30; H 1.26 2.16 1.02; Si 1.10 -0.52 -2.50; Si -1.88 -1.50 1.49; O -1.38 -0.19 2.48; H 0.54 -2.69 -1.45; O -1.71 -2.73 0.35; Si -0.52 2.07 -2.62; O 0.39 3.08 -1.75"}, "hops": [{"top_eV": 4.13, "top_is": "the highest point of a pull or a band, as no saddle converged", "neighbours_at_the_top_Å": "H 1.61, H 1.61, H 1.66, C 1.94, C 2.41", "next_site_eV": 2.27, "neighbours_there_Å": "H 1.60, H 1.62, H 1.65, C 2.14, O 2.37, O 2.65, O 2.69", "guest_moves_Å": 3.6, "film's_largest_move_Å": 5.6, "lesser_sites_passed": 2}, {"top_eV": 4.9, "top_is": "the highest point of a pull or a band, as no saddle converged", "neighbours_at_the_top_Å": "H 1.62, H 1.62, H 1.66, O 2.25", "next_site_eV": 3.86, "neighbours_there_Å": "H 1.61, H 1.64, H 1.66, O 2.34, O 2.40", "guest_moves_Å": 3.1, "film's_largest_move_Å": 3.0}, {"top_eV": 4.23, "neighbours_at_the_top_Å": "H 1.59, H 1.65, H 1.66, O 2.26, O 2.45", "next_site_eV": 3.12, "neighbours_there_Å": "H 1.63, H 1.64, H 1.68, O 1.94, O 2.33", "guest_moves_Å": 1.7, "film's_largest_move_Å": 3.1, "lesser_sites_passed": 2}, {"top_eV": 3.65, "neighbours_at_the_top_Å": "H 1.63, H 1.64, H 1.67, O 1.98, Si 2.34, O 2.36", "next_site_eV": 3.28, "neighbours_there_Å": "H 1.63, H 1.65, H 1.66, O 1.96, O 2.31, Si 2.35", "guest_moves_Å": 1.1, "film's_largest_move_Å": 3.0, "lesser_sites_passed": 1}, {"top_is": "the highest point of a pull or a band, as no saddle converged", "neighbours_at_the_top_Å": "H 1.63, H 1.63, H 1.68, O 2.13, H 2.24", "next_site_eV": 3.8, "neighbours_there_Å": "H 1.64, H 1.64, H 1.64, H 2.09, O 2.40, O 2.41, Si 2.63", "guest_moves_Å": 1.8, "film's_largest_move_Å": 2.5, "lesser_sites_passed": 1}, {"top_eV": 4.71, "top_is": "the highest point of a pull or a band, as no saddle converged", "neighbours_at_the_top_Å": "H 1.61, H 1.64, H 1.65, H 2.08", "next_site_eV": 3.95, "neighbours_there_Å": "H 1.62, H 1.65, H 1.65, H 1.95, O 2.34", "guest_moves_Å": 1.3, "film's_largest_move_Å": 2.3}], "film's_bonds_changed_at_the_end": {"made": {"C–C": 1}}, "lasting_change_in_the_film_eV": 3.38}}, "cell 4": {"search": "679 pulls (286 of them drawing together atoms of the film that had lost a bond) and 19 bands met 497 sites and 24 converged saddles, in 48,381 force calls, of which the last 8,659 gained little or nothing.", "barrier_eV": {"r²SCAN": 2.38, "r²SCAN+rVV10": 2.41, "PBEsol": 2.27, "HSE06": 2.17, "DD-PBE0": 2.07}, "r²SCAN": {"lowest_site": {"film's_bonds_changed": {"broken": {"C–H": 3}}, "neighbours_Å": "H 1.63, H 1.64, H 1.66, C 1.86, C 2.15, O 2.41", "guest's_Bader_charge_e": 1.43, "cell's_moment_μB": 1.0, "guest's_Hirshfeld_moment_μB": 0.86, "highest_filled_level": {"over_the_film's_valence_edge_eV": 2.06, "share_on_the_guest": 0.52}, "lowest_empty_level": {"over_the_film's_valence_edge_eV": 4.05, "share_on_the_guest": 0.59}, "film's_strain_energy_eV": 12.8, "atoms_within_3.6_Å_of_the_guest_xyz": "H 1.40 -0.69 -0.48; H 1.25 0.94 -0.49; H 0.15 -1.63 0.27; C -0.96 0.04 -1.59; C -0.18 1.64 1.39; O -2.31 -0.44 0.54; H 0.81 1.66 1.86; H -0.54 0.26 -2.57; H -0.24 2.57 0.81; Si -2.69 -0.03 -1.03; H 2.60 0.16 1.44; Si -2.68 -0.88 2.08; Si -1.47 1.77 2.70; H 2.28 -2.65 -0.66"}, "highest_top": {"distance_from_the_lowest_site_Å": 4.0, "film's_bonds_changed_since_then": {"broken": {"C–H": 2}, "made": {"C–H": 4}}, "neighbours_Å": "H 1.63, H 1.69, H 1.79, C 1.93, C 2.08", "guest's_Bader_charge_e": 1.12, "cell's_moment_μB": 1.0, "guest's_Hirshfeld_moment_μB": 0.9, "highest_filled_level": {"over_the_film's_valence_edge_eV": 3.38, "share_on_the_guest": 0.58}, "lowest_empty_level": {"over_the_film's_valence_edge_eV": 4.48, "share_on_the_guest": 0.66}, "film's_strain_energy_eV": 10.92, "atoms_within_3.6_Å_of_the_guest_xyz": "H 1.32 -0.78 -0.54; H 1.11 1.02 0.75; H -1.37 -0.85 -0.77; C -1.11 0.27 -1.56; C -1.12 -1.65 0.57; H -0.30 -2.23 1.05; H -0.76 -0.03 -2.56; H -1.45 -2.37 -0.19; O -2.56 1.86 0.12; H -1.32 0.70 2.79; Si -2.65 1.29 -1.39; H 1.56 -0.07 3.01; H -0.55 2.26 2.56; Si -2.46 -1.68 1.89"}, "hops": [{"top_eV": 1.96, "top_is": "a site with next to no barrier beside it", "neighbours_at_the_top_Å": "H 1.63, H 1.93, C 2.03", "next_site_eV": 0.51, "neighbours_there_Å": "H 1.63, H 1.63, C 2.04, C 2.06, O 2.52", "guest_moves_Å": 2.9, "film's_largest_move_Å": 5.2, "lesser_sites_passed": 5}, {"top_eV": 2.32, "neighbours_at_the_top_Å": "H 1.62, H 1.64, H 1.84, C 2.09, H 2.22, O 2.60", "next_site_eV": 0.31, "neighbours_there_Å": "H 1.63, H 1.64, C 2.02, C 2.05", "guest_moves_Å": 3.0, "film's_largest_move_Å": 3.2, "lesser_sites_passed": 2}, {"top_eV": 2.1, "top_is": "the highest point of a pull or a band, as no saddle converged", "neighbours_at_the_top_Å": "H 1.62, H 1.98, C 2.06, H 2.30", "next_site_eV": 0.26, "neighbours_there_Å": "H 1.63, H 1.64, C 2.02, C 2.03", "guest_moves_Å": 0.1, "film's_largest_move_Å": 3.3, "lesser_sites_passed": 5}, {"top_eV": 2.38, "top_is": "the highest point of a pull or a band, as no saddle converged", "neighbours_at_the_top_Å": "H 1.63, H 1.69, H 1.79, C 1.93, C 2.08", "next_site_eV": 0.17, "neighbours_there_Å": "H 1.64, H 1.64, H 1.65, C 1.86, C 2.12, O 2.48", "guest_moves_Å": 2.6, "film's_largest_move_Å": 3.9, "lesser_sites_passed": 1}, {"top_eV": 1.68, "top_is": "the highest point of a pull or a band, as no saddle converged", "neighbours_at_the_top_Å": "H 1.64, C 2.04, H 2.30", "next_site_eV": 0.24, "neighbours_there_Å": "H 1.62, H 1.63, C 2.01, C 2.04", "guest_moves_Å": 2.1, "film's_largest_move_Å": 4.0, "lesser_sites_passed": 7}, {"top_eV": 1.61, "top_is": "the highest point of a pull or a band, as no saddle converged", "neighbours_at_the_top_Å": "H 1.62, C 2.04", "next_site_eV": 1.32, "neighbours_there_Å": "H 1.66, H 2.04, C 2.09, O 2.29, H 2.40", "guest_moves_Å": 3.9, "film's_largest_move_Å": 4.6, "lesser_sites_passed": 3}], "film's_bonds_changed_at_the_end": {"broken": {"C–H": 3}, "made": {"C–H": 5}}, "lasting_change_in_the_film_eV": 0.0}}}, "doubts": ["Some of these results are doubtful; see the notes after them."], "notes_on_the_results": {"doubts": ["At the highest top in cell 1, the state in r²SCAN, r²SCAN+rVV10, PBEsol, HSE06 and DD-PBE0 has a moment of about 3 μB, but the structure was found with 1.", "The highest top in cell 1 is the highest point of a pull or a band, as no saddle converged, so it's rough.", "At the highest top in cell 2, in r²SCAN, r²SCAN+rVV10, PBEsol, HSE06 and DD-PBE0, much of the spin lies in the film, away from the guest.", "The highest top in cell 2 is the highest point of a pull or a band, as no saddle converged, so it's rough.", "In cell 2 the guest leaves the film damaged, so a lower way probably exists, which may be a collective one.", "At the highest top in cell 3, in r²SCAN, r²SCAN+rVV10, PBEsol, HSE06 and DD-PBE0, much of the spin lies in the film, away from the guest.", "The highest top in cell 3 is the highest point of a pull or a band, as no saddle converged, so it's rough.", "In cell 3 the guest leaves the film damaged, so a lower way probably exists, which may be a collective one.", "The highest top in cell 4 is the highest point of a pull or a band, as no saddle converged, so it's rough.", "In cell 4 the guest leaves the film damaged, so a lower way probably exists, which may be a collective one."]}, "run_times": ["further relaxations at one charge, in r²SCAN at the searches' cutoff, in our DFT code, 4 runs (145 atoms): 252 to 338 s each on one H100.", "a stretch of the search for hops, in r²SCAN at the searches' cutoff, in our DFT code, 11 runs (145 atoms): 714 to 4,308 s each on one H100.", "searches for saddles and their ends with a learned potential, and not DFT, 8 runs (145 atoms): 883 to 1,147 s each on one shared H100.", "single points in r²SCAN, with the search for lower states, in our DFT code, 16 runs (144 to 145 atoms): 49 to 1,607 s each on 8 vCPUs (AMD EPYC 9755).", "single points in r²SCAN, then r²SCAN+rVV10, then PBEsol, with the search for lower states, in our DFT code, 11 runs (145 atoms): 217 to 1,043 s each on 8 vCPUs (AMD EPYC 9755).", "single points in HSE06, then DD-PBE0, with the search for lower states, in our DFT code, 11 runs (145 atoms): 28 to 97 s each on one H100.", "relaxations of the film with the guest taken out, in r²SCAN at the searches' cutoff, in our DFT code, 4 runs (144 atoms): 640 to 1,025 s each on 4 vCPUs (AMD EPYC 9755).", "bands that could complete a lower chain, in r²SCAN at the searches' cutoff, in our DFT code (145 atoms): 44 s on one H100."]}